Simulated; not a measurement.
{"formula": "Na2Hg2IrO6", "space_group": "C2/m", "property": "Bader charges", "method": {"name": "r²SCAN, with Bader's analysis of the density", "program": "our DFT code", "known_error": "In our tests on over 100 crystals, our DFT code's and VASP's mean charges of an element differed by 0.01 e in the median, and by about 0.3 e at most, in perchlorates, where our DFT code's match a calculation with all the electrons."}, "notes": ["A Bader charge is not an oxidation state: in a salt it's usually smaller, and in an alloy it also counts how the atoms share the space.", "Our own script averages the atoms' charges, and gives any maximum of the density on a bond between two like atoms of a non-metal or metalloid to those atoms.", "The values leave out spin–orbit coupling.", "The remaining notes are on the crystal's structure and ground state.", "With spin–orbit coupling a gap in r²SCAN is usually too narrow, so it needn't be nearer the real one than the gap without.", "The magnetic orders were compared without spin–orbit coupling, which is strong on Ir, and can change which is lowest.", "r²SCAN can choose the wrong magnetic order, or give one to a crystal that really has none."], "caution": "The crystal's structure or ground state is in some doubt; see the notes after the results.", "structure": {"cell": {"a": 5.775, "b": 9.942, "c": 5.861, "beta": 92.13}, "sites": [["Na", "4g", 0, 0.3393, 0], ["Hg", "4h", 0, 0.1539, 0.5], ["Ir", "2a", 0, 0, 0], ["O", "4i", 0.2578, 0, 0.8179], ["O", "8j", 0.1435, 0.1439, 0.1918]], "relaxed_in": "r²SCAN", "starting_structure": "a calculated one from the Alexandria database"}, "values": {"mean_charges_e": {"Na": 0.88, "Hg": 0.93, "Ir": 2.22, "O": -0.98}, "mean_basin_volumes_Å3": {"Na": 8.1, "Hg": 23.6, "Ir": 10.8, "O": 15.1}}, "ground_state": {"method": "r²SCAN", "program": "our DFT code", "energy_above_hull_meV_per_atom": 26, "magnetic_order": "antiferromagnetic"}, "notes_on_the_results": {"notes": ["The basins leave out 2% of the cell, where the density is under 0.001 electrons per bohr³.", "The remaining notes are on the crystal's structure and ground state.", "Without a U, the gap in r²SCAN of a compound with moments on an open d shell can be several times too narrow."]}, "run_times": {"this_property": ["Our DFT code, r²SCAN single point with Bader charges (22 atoms, 120 k-points, spin-polarised): 2.1 min on 16 vCPUs (Intel Xeon)."]}}